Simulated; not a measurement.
{"formula": "HoCo4B4", "space_group": "P4_2/nmc", "property": "plasma frequency and Fermi velocity", "method": {"name": "r²SCAN", "program": "Our DFT code and BoltzTraP2 26.3.1", "known_error": "In our tests on 28 metals, its plasma frequencies missed the measured ones by 13% in the median and were mostly too high, most of all in the magnets Fe and FeSn, at 1.7 and 2.6 times the measured."}, "notes": ["BoltzTraP2 interpolated the bands from 13506 irreducible k-points. The sums over the Fermi surface are at 300 K, without spin–orbit coupling. The plasma frequency is Drude's, unscreened. All electrons are taken to have one mean free path λ, which isn't calculated. Correlations that make electrons heavier are left out.", "These are the figures of the magnetic order that is given, and can change much with that order.", "The remaining notes are on the crystal's structure and ground state.", "A real form can lie above another if it is made at high pressure or temperature. DFT can also misrank two forms, as r²SCAN puts rutile above anatase, and hcp Co above bcc.", "Ho is calculated as trivalent, with its 4f electrons held in the core, so their moment and levels are left out. Its PAW file is pslibrary's, regenerated with an added f projector that was set by agreement with VASP.", "r²SCAN puts the magnetic metals Cr, Fe and Co too low in energy beside many of their compounds, so one that has been made can seem unstable, most of all where that element is among its competing phases.", "r²SCAN can give a metal moments that are too large, or that the real one lacks, and can choose the wrong order."], "caution": "The crystal's structure or ground state is in some doubt; see the notes after the results.", "structure": {"origin_choice": 2, "cell": {"a": 4.982, "c": 6.907}, "sites": [["Ho", "2a", 0.75, 0.25, 0.75], ["Co", "8g", 0.25, 0.5044, 0.6153], ["B", "8g", 0.25, 0.0743, 0.9099]], "relaxed_in": "r²SCAN", "starting_structure": "a calculated one from the Materials Project"}, "values": {"plasma_frequency_eV": 2.11, "rms_fermi_velocity_1e5_m_per_s": 2.15, "resistivity_times_mean_free_path_1e-16_ohm_m2": 27.0, "lowest_plasma_frequency_eV": 1.37, "highest_plasma_frequency_eV": 2.4, "resistivity_times_mean_free_path_along_best_axis_1e-16_ohm_m2": 22.0, "resistivity_times_mean_free_path_along_worst_axis_1e-16_ohm_m2": 49.8}, "ground_state": {"method": "r²SCAN", "program": "our DFT code", "energy_above_hull_meV_per_atom": 8, "magnetic_order_without_4f_moments": "antiferromagnetic", "kind_of_order_is_decided_in_this_method": false}, "notes_on_the_results": {"notes": ["The plasma frequency is 2.40 eV in the ab plane and 1.37 along c, with a root mean square of 2.11. On their own k-mesh, these sums have 0.35 states per eV and atom at the Fermi level.", "The resistivity times λ is 22.0 × 10⁻¹⁶ Ω m² in the ab plane and 49.8 along c, with a harmonic mean of 27.0.", "The remaining notes are on the crystal's structure and ground state.", "The crystal lies 8 meV per atom above another structure of this formula, one built by analogy with a form of SmCo₄B₄, in space group P4_2/n.", "The magnetic order is undecided, since the lowest states are too close to rank with confidence.", "In its magnetic order, a distortion shifts atoms by up to 0.01 Å, which is averaged out in the structure that is given."]}, "run_times": {"this_property": ["Our DFT code, r²SCAN single point with band energies, 103 runs (36 atoms, 256 k-points, spin-polarised): from 67 s (bands at 92 k-points) to 4.8 min (bands at 264 k-points) on 16 vCPUs (AMD EPYC), summing to 4.9 h.", "BoltzTraP2, band interpolation and Boltzmann transport, 5 runs (36 atoms): from 4 s (20 bands, 39 irreducible k-points) to 22 s (22 bands, 2,112 irreducible k-points) on 4 vCPUs (AMD EPYC), summing to 46 s.", "BoltzTraP2, band interpolation and Boltzmann transport, 2 runs (36 atoms, 22 bands): 3.7 min (6,410 irreducible k-points) and 11 min (13,506 irreducible k-points) on 32 vCPUs.", "Together these used 87 vCPU-hours."]}}